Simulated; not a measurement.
{"formula": "PdC10N2H10Cl6", "space_group": "P-1", "property": "relaxed structure and formation energy", "method": {"name": "r²SCAN+rVV10", "program": "dft", "known_error": "On molecular and organic crystals with hydrogen in our tests, none with a Hubbard U, it put 14 formation energies 0.1 eV per atom below their measured enthalpies, and made volumes 5% too small, on average. Its competing phases and elements may have used any of our builds. Put on one zero, their energies agreed within 0.13 meV per atom in nine of ten, but about one magnetic run in fifty ended in another state."}, "notes": ["The hull is built from a list of measured and predicted phases of these elements, in the same method. Most of those were relaxed by a learned potential and then loosely by DFT, which in a few left the potential's cell as it was.", "In our tests the cohesive energies of 22 transition metals missed by 0.4 eV per atom on average, and a compound carries its elements' errors in proportion.", "The formation energy leaves out zero-point energy, which matters with so much hydrogen, and in our tests those of compounds rich in N–H bonds lay 0.06 to 0.19 eV per atom below their measured enthalpies.", "The cohesive energy is relative to free atoms, and not to free molecules.", "An organic compound can lie far above the hull and still keep, since its bonds change only over high barriers.", "A label such as H1 counts that element's sites, in the structure's order.", "The formation energy is relative to N₂ molecules, H₂ molecules, fcc Pd (ferromagnetic in r²SCAN+rVV10, unlike the real metal; the moments lower that metal by about 10 meV per Pd atom), graphite and Cl₂ molecules.", "Our list of phases has no other structure of this formula, so none was compared.", "In a crystal of molecules, the gap in r²SCAN+rVV10 was typically 35 to 45% narrower than by G₀W₀ in our tests."], "structure": {"cell": {"a": 6.833, "b": 7.185, "c": 8.582, "alpha": 111.91, "beta": 93.11, "gamma": 95.44}, "sites": [["N", "2i", 0.2151, 0.647, 0.2304], ["H", "2i", 0.0905, 0.6232, 0.4372], ["H", "2i", 0.175, 0.9945, 0.6106], ["H", "2i", 0.1773, 0.4944, 0.1605], ["H", "2i", 0.346, 0.6771, 0.0289], ["H", "2i", 0.4361, 0.0528, 0.1812], ["Pd", "1a", 0, 0, 0], ["C", "2i", 0.1652, 0.7266, 0.3888], ["C", "2i", 0.2098, 0.9305, 0.481], ["C", "2i", 0.3025, 0.0493, 0.4034], ["C", "2i", 0.3119, 0.7571, 0.1564], ["C", "2i", 0.3579, 0.9633, 0.2407], ["Cl", "2i", 0.1085, 0.7347, 0.7842], ["Cl", "2i", 0.2124, 0.2272, 0.936], ["Cl", "2i", 0.3479, 0.3059, 0.5117]], "relaxed_in": "r²SCAN+rVV10", "before_relaxation": {"source": "a measured one from the Crystallography Open Database", "space_group": "P-1", "cell": {"a": 6.96, "b": 7.366, "c": 8.65, "alpha": 113.41, "beta": 91.97, "gamma": 98.06}, "sites": [["N", "2i", 0.2128, 0.6484, 0.2281], ["H", "2i", 0.0957, 0.6458, 0.4342], ["H", "2i", 0.1793, 0.9915, 0.5923], ["H", "2i", 0.1795, 0.518, 0.17], ["H", "2i", 0.3456, 0.6919, 0.0422], ["H", "2i", 0.4286, 0.0399, 0.1893], ["Pd", "1a", 0, 0, 0], ["C", "2i", 0.1633, 0.7289, 0.3863], ["C", "2i", 0.2105, 0.9317, 0.4788], ["C", "2i", 0.3048, 0.0468, 0.4024], ["C", "2i", 0.3104, 0.7564, 0.1539], ["C", "2i", 0.3595, 0.9603, 0.2396], ["Cl", "2i", 0.1063, 0.7402, 0.7858], ["Cl", "2i", 0.2106, 0.2271, 0.9366], ["Cl", "2i", 0.3553, 0.3029, 0.512]]}}, "values": {"formation_energy_eV_per_atom": -0.257, "energy_above_hull_meV_per_atom": 200, "cohesive_energy_eV_per_atom": 4.48, "band_gap_eV": 2.08, "gap_is_direct": false, "least_direct_gap_eV": 2.12, "density_g_per_cm3": 2.05, "volume_Å3_per_atom": 13.36, "magnetic_order": "none", "dimensions_of_bonding": 0, "is_polar": false, "nearest_neighbours_Å": {"N–H": 1.03, "H–C": 1.08, "C–C": 1.37, "C–Cl": 1.72, "H–Cl": 2.2, "Pd–Cl": 2.32}, "neighbours": {"N": "1 H at 1.03 Å and 2 C at 1.34 Å (C–N–C 123°)", "H1, H2, H4 and H5": "1 C at 1.08 Å", "H3": "1 N at 1.03 Å, facing 1 Cl at 2.20 Å (N–H···Cl 149°)", "Pd": "4 Cl at 2.32 Å [PdCl₄ square]", "C1 and C4": "1 H at 1.08 Å, 1 N at 1.34 Å and 1 C at 1.37 to 1.38 Å (N–C–C 120°)", "C2 and C5": "1 H at 1.08 Å and 2 C at 1.37 to 1.39 Å (C–C–C 118°)", "C3": "2 C at 1.39 Å (121° apart) and 1 Cl at 1.72 Å", "Cl1": "1 Pd at 2.32 Å", "Cl2": "1 H at 2.20 Å (bonded to another atom) and 1 Pd at 2.32 Å", "Cl3": "1 C at 1.72 Å"}, "lowest_mixture_of_other_formulas": [{"formula": "(NH4)2PdCl4", "space_group": "P422", "share_of_atoms": 0.345, "formation_energy_eV_per_atom": -0.715, "structure_is_from": "our own calculations"}, {"formula": "C", "share_of_atoms": 0.345}, {"formula": "NH4(HCl)3Cl", "space_group": "R3c", "share_of_atoms": 0.276, "formation_energy_eV_per_atom": -0.674, "structure_is_by_analogy": true}, {"formula": "PdCl2", "space_group": "P2_1/c", "share_of_atoms": 0.035, "formation_energy_eV_per_atom": -0.712, "structure_is_from": "the Materials Project"}], "energy_above_that_mixture_meV_per_atom": 200}, "measured": ["Measured at 150 K: a = 6.960 Å, b = 7.366 Å, c = 8.650 Å, α = 113.41°, β = 91.97° and γ = 98.06° (CrystEngComm, 2006; COD 7203322). The relaxed volume is 3.4% smaller. In the measured cell, the relaxed fractional coordinates put every atom but H within 0.06 Å of its measured place, and every H within 0.18 Å. A measured place of H is often rough, above all where it was found with X-rays, which hardly see H and put it too near the atom that it is bonded to.", "Measured: volume 13.83 Å³/atom (150 K, diffraction)."], "notes_on_the_results": {"notes": ["DFT reaches this structure both by itself and after a learned potential has taken the relaxation's first steps. No distortion of lower symmetry was looked for, except any that an order of spins or orbitals brings, so the crystal may be unstable against one.", "The strongest bonds, judged by their lengths, form separate C₅H₅NCl and PdCl₄ groups, and the shortest contact between those is H–Cl at 2.20 Å. Between atoms other than H it is C–C at 3.12 Å.", "No moments survive from a start with parallel spins.", "The band gap is indirect, from the zone-boundary point k = (0.5, 0, −0.5) to the zone-boundary point k = (0.5, −0.5, 0). The least direct gap lies at the zone-boundary point k = (0.5, −0.5, 0). Here k is in the reciprocal axes of the conventional cell."]}, "run_times": {"relaxation_and_ground_state": ["The learned potential PET-MAD, first guess at the structure, which DFT may not use (29 atoms): 20 s on 4 vCPUs (AMD EPYC).", "r²SCAN+rVV10 single point, 2 runs (29 atoms, 24 k-points, spin-polarised): 8 to 9 s each on 16 vCPUs (AMD EPYC).", "r²SCAN+rVV10 relaxation, 5 runs (29 atoms): from 6 s (32 k-points, 2 steps) to 20 s (24 k-points, 12 steps) on 16 vCPUs (AMD EPYC), summing to 59 s.", "r²SCAN+rVV10 single point with band energies, 2 runs (29 atoms, 32 k-points): 11 s (bands at 29 k-points) and 19 s (bands at 126 k-points) on 16 vCPUs (AMD EPYC).", "Together these used 30 vCPU-minutes."]}}